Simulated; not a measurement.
{"formula": "BaSr2FeO5", "space_group": "Immm", "property": "relaxed structure and formation energy", "method": {"name": "r²SCAN", "program": "dft", "known_error": "On oxides and halides in our tests, it missed measured formation enthalpies by 0.07 eV per atom and volumes by 1% on average. Its competing phases and elements may have used any of our builds. Put on one zero, their energies agreed within 0.13 meV per atom in nine of ten, but about one magnetic run in fifty ended in another state."}, "notes": ["A learned potential took the relaxation's first steps, and DFT finished it. No distortion of lower symmetry was looked for, except any that an order of spins or orbitals brings, so the crystal may be unstable against one.", "The hull is built from a list of measured and predicted phases of these elements, in the same method. Most of those were relaxed by a learned potential and then loosely by DFT, which in a few left the potential's cell as it was.", "In our tests the cohesive energies of 22 transition metals missed by 0.4 eV per atom on average, and a compound carries its elements' errors in proportion.", "A label such as O1 counts that element's sites, in the structure's order.", "Our list of phases has no other structure of this formula, so none was compared.", "Its gap is called direct or indirect in the zone of the magnetic cell, which is 4 times as large as the crystal's primitive cell and folds its bands.", "r²SCAN can choose the wrong magnetic order, or give one to a crystal that really has none."], "caution": "Some of these results are doubtful; see the notes after them.", "structure": {"cell": {"a": 3.824, "b": 5.958, "c": 11.704}, "sites": [["Ba", "2a", 0, 0, 0], ["Sr", "4j", 0.5, 0, 0.2887], ["Fe", "2c", 0.5, 0.5, 0], ["O", "2d", 0.5, 0, 0.5], ["O", "8l", 0, 0.2312, 0.3762]], "relaxed_in": "r²SCAN", "before_relaxation": {"source": "a calculated one from the Alexandria database", "space_group": "Immm", "cell": {"a": 3.887, "b": 6.01, "c": 11.883}, "sites": [["Ba", "2a", 0, 0, 0], ["Sr", "4j", 0.5, 0, 0.2893], ["Fe", "2c", 0.5, 0.5, 0], ["O", "2d", 0.5, 0, 0.5], ["O", "8l", 0, 0.2333, 0.3746]]}}, "values": {"formation_energy_eV_per_atom": -2.549, "energy_above_hull_meV_per_atom": 45, "cohesive_energy_eV_per_atom": 5.27, "band_gap_eV": 0.06, "gap_is_direct": false, "least_direct_gap_eV": 0.74, "density_g_per_cm3": 5.58, "volume_Å3_per_atom": 14.81, "magnetic_order": "antiferromagnetic", "kind_of_order_is_decided_in_this_method": false, "net_moment_μB_per_formula_unit": 0.0, "dimensions_of_bonding": 3, "is_polar": false, "nearest_neighbours_Å": {"Fe–O": 1.91, "Sr–O": 2.47, "Ba–O": 2.88}, "neighbours": {"Ba": "10 O (8 at 2.88 and 2 at 2.98 Å)", "Sr": "7 O (1 at 2.47, 2 at 2.51 and 4 at 2.57 Å)", "Fe": "6 O (2 at 1.91 and 4 at 2.00 Å) [FeO₆ octahedron]", "O1": "2 Fe at 1.91 Å (180° apart), 2 Sr at 2.47 Å and 2 Ba at 2.98 Å", "O2": "1 Fe at 2.00 Å, 3 Sr (1 at 2.51 and 2 at 2.57 Å) and 2 Ba at 2.88 Å"}, "shortest_distances_of_other_pairs_Å": {"Sr–Fe": 3.13, "Ba–Fe": 3.54, "Sr–Sr": 3.65, "Ba–Ba": 3.82, "Fe–Fe": 3.82, "Ba–Sr": 3.87}, "lowest_mixture_of_other_formulas": [{"formula": "Ba2FeO4", "space_group": "P2_1/c", "share_of_atoms": 0.389, "formation_energy_eV_per_atom": -2.441, "structure_is_from": "the Materials Project"}, {"formula": "Sr2FeO4", "space_group": "I4/mmm", "share_of_atoms": 0.389, "formation_energy_eV_per_atom": -2.528, "structure_is_from": "the Materials Project"}, {"formula": "SrO", "space_group": "Fm-3m", "share_of_atoms": 0.222, "formation_energy_eV_per_atom": -2.976, "structure_is_from": "the Materials Project"}], "energy_above_that_mixture_meV_per_atom": 45}, "notes_on_the_results": {"notes": ["In r²SCAN+U the crystal comes out ferromagnetic instead.", "Through its 10 O, Ba shares faces with 2 Ba, 4 Sr and 4 Fe, edges with 4 Sr, and corners with 2 Ba and 8 Sr. Through its 7 O, Sr shares faces with 2 Ba and 2 Fe, edges with 2 Ba and 6 Sr, and corners with 4 Ba, 1 Sr and 2 Fe. Through its 6 O, Fe shares faces with 4 Ba and 4 Sr, and corners with 4 Sr and 2 Fe (Fe–O–Fe 180°).", "The formation energy is relative to bcc Ba, fcc Sr (ferromagnetic in r²SCAN, unlike the real metal; the moments lower that metal by about 8 meV per Sr atom), ferromagnetic bcc Fe and O₂ molecules.", "The magnetic order is undecided, since the lowest states are too close to rank with confidence.", "In its magnetic order, a distortion strains the crystal by up to 2.6% and shifts atoms by up to 0.06 Å, which is averaged out in the structure that is given. Before that averaging, Fe has 6 O (2 at 1.89, 2 at 1.91 and 2 at 2.11 Å).", "Without a U, the gap in r²SCAN of a compound with moments on an open d shell can be several times too narrow."]}, "run_times": {"relaxation_and_ground_state": ["The learned potential PET-OMat, first guess at the structure, which DFT may not use (9 atoms): 9 s on 4 vCPUs (AMD EPYC).", "r²SCAN single point, 8 runs: from 8 s (9 atoms, 135 k-points, light settings) to 21 s (9 atoms, 256 k-points, spin-polarised, light settings) on 4 vCPUs (Intel Xeon), summing to 1.8 min.", "r²SCAN single point, 9 runs (spin-polarised): from 10 s (18 atoms, 72 k-points, light settings) to 80 s (36 atoms, 256 k-points) on 16 vCPUs (Intel Xeon), summing to 3.8 min.", "r²SCAN relaxation, 6 runs (spin-polarised): from 14 s (9 atoms, 320 k-points, 6 steps) to 3.0 min (36 atoms, 256 k-points, 10 steps) on 16 vCPUs (Intel Xeon), summing to 7.6 min.", "r²SCAN single point with band energies, 3 runs (36 atoms, 256 k-points, spin-polarised): from 68 s (bands at 15 k-points) to 3.7 min (bands at 130 k-points) on 16 vCPUs (Intel Xeon), summing to 6.4 min.", "Together these used 4.9 vCPU-hours."]}}